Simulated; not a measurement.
{"formula": "YRh2Ge2", "space_group": "I4/mmm", "property": "core-level shift in X-ray photoemission", "of": {"line": "Y 3d", "reference": "yttrium, in space group 194"}, "method": {"name": "r²SCAN without spin–orbit coupling, with a core electron lifted to the Fermi level on one atom in a supercell of 40 atoms, and the valence electrons relaxed (ΔSCF). Our own script subtracts the reference crystal's result", "program": "VASP 6.6.1", "known_error": "In our tests on 43 lines of metals it missed the measured shifts by 0.3 eV on average, and Pd's and Pt's in intermetallics were about 0.6 too high."}, "notes": ["A positive shift is a higher binding energy than the reference's. The initial-state part is from the level's depth in the ground state, and the screening part is positive where the hole is screened less well than in the reference. Satellites, vibrations and surfaces are left out.", "The level's depth is from the crystal's own cell, and the screening part from two runs of the supercell with the same settings, with the hole and without. There the hole's atom is a species of its own, and the others may have softer PAW files.", "The reference was calculated at its measured structure."], "values": {"binding_energy_from_the_fermi_level_eV": 156.51, "binding_energy_shift_eV": 0.71, "initial_state_part_eV": 0.5, "screening_part_eV": 0.21, "counted_from": "the Fermi level", "reference_counted_from": "the Fermi level"}, "structure": {"cell": {"a": 4.109, "c": 10.304}, "sites": [["Y", "2a", 0, 0, 0], ["Rh", "4d", 0, 0.5, 0.25], ["Ge", "4e", 0, 0, 0.3779]], "relaxed_in": "r²SCAN", "starting_structure": "a measured one from the Crystallography Open Database"}, "ground_state": {"method": "r²SCAN", "program": "our DFT code", "energy_above_hull_meV_per_atom": 0, "magnetic_order": "none"}, "run_times": {"this_property": ["VASP, r²SCAN ground state with its core levels, 2 runs: 54 s (2 atoms, 3,888 k-points) and 76 s (5 atoms, 972 k-points) on 16 vCPUs.", "VASP, r²SCAN ΔSCF core-level binding energy from a ground state and a core-hole run, 2 runs: 9.4 min (36 atoms, 3×3×3 k-mesh) and 12 min (40 atoms, 32 k-points) on 16 vCPUs (AMD EPYC).", "Together these used 6.2 vCPU-hours.", "Its runs, timed or not, include those on its reference."]}}